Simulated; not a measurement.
{"formula": "FeIn2PuO8", "space_group": "Cmmm", "property": "effective masses", "method": {"name": "r²SCAN+U without spin–orbit coupling or phonons, as the bare bands' conductivity masses, averaged over each edge's carriers at 300 K", "program": "The DFT code and BoltzTraP2 26.3.1", "known_error": "We have no test on magnets or on bands as narrow as its electrons', whose masses depend strongly on the functional and the U, and whose real carriers often hop as small polarons."}, "notes": ["A carrier's mass is the harmonic mean over directions.", "The distance to the next band is the least at one k-point, among the states within 0.1 eV of the edge.", "The masses are averaged over magnetic domains.", "The moments are held in their order, which a real crystal may have lost at 300 K. Another order, even of nearly the same energy, can halve or double a heavy mass.", "These masses can depend strongly on the U, and with the same U two codes differed by a quarter in one of our tests. Real carriers in such a crystal may hop as small polarons, which are left out.", "In reality an actinide's 5f bands are much changed by spin–orbit coupling and by correlation, which are left out, so the figures for any edge that is made of them are only a rough guide.", "The remaining notes are on the crystal's structure and ground state.", "A partly filled 5f shell has several states in r²SCAN, and a calculation can end in one that is up to 0.1 eV per atom above the lowest, with another gap and another ranking of the magnetic orders.", "r²SCAN puts the filled 5f levels of plutonium too high and the empty ones too low, so the real gap may be much wider than r²SCAN's, as it was by 1.5 to 2 eV in our tests of three dioxides.", "r²SCAN+U can choose the wrong magnetic order, or give one to a crystal that really has none."], "caution": "Some of these results are doubtful; see the notes after them.", "structure": {"cell": {"a": 6.705, "b": 7.013, "c": 6.453}, "sites": [["Fe", "2a", 0, 0, 0], ["In", "4l", 0, 0.5, 0.2381], ["Pu", "2d", 0, 0, 0.5], ["O", "4g", 0.2866, 0, 0], ["O", "4h", 0.3011, 0, 0.5], ["O", "8n", 0, 0.1826, 0.2618]], "relaxed_in": "r²SCAN+U (U = 2.5 eV on Fe)", "starting_structure": "a calculated one from the Alexandria database"}, "values": {"electron_mass_mₑ": 3.2, "electron_masses_by_direction_mₑ": {"along c": 1.9, "along a": 4.4, "along b": 6.0}, "electron_density_of_states_mass_mₑ": 3.3, "effective_density_of_conduction_states_at_300_K_per_cm3": 1.5e+20, "distance_to_the_next_conduction_band_of_its_spin_eV": 0.26, "hole_mass_mₑ": 1.7, "hole_masses_by_direction_mₑ": {"along a": 0.74, "along c": 3.3, "along b": 14}, "hole_density_of_states_mass_mₑ": 2.7, "effective_density_of_valence_states_at_300_K_per_cm3": 1.1e+20, "distance_to_the_next_valence_band_of_its_spin_eV": 0.13}, "ground_state": {"method": "r²SCAN+U", "program": "dft", "energy_above_hull_meV_per_atom": 79, "magnetic_order": "antiferromagnetic"}, "notes_on_the_results": {"notes": ["The gap of these bands, 1.06 eV, is well under HSE06's, 2.02, so their edges may be other states than the real ones, or have other shapes.", "The magnetic cell is twice as large as the crystal's primitive cell. That folds the bands, so the next band can be the same one, brought from another wavevector.", "The remaining notes are on the crystal's structure and ground state.", "The ground state's moments on plutonium are the spins alone, without the orbital moments that spin–orbit coupling brings. The real moments on plutonium, and their order, may be quite different, or they may vanish."]}, "run_times": {"this_property": ["r²SCAN+U single point with band energies, 6 runs (24 atoms, 128 k-points, spin-polarised): from 26 s (bands at 5 k-points) to 88 s (bands at 320 k-points) on 16 vCPUs (AMD EPYC), summing to 6.3 min.", "BoltzTraP2, band interpolation and Boltzmann transport (24 atoms, 18 bands, 568 irreducible k-points): 37 s on 4 vCPUs (AMD EPYC).", "Together these used 1.7 vCPU-hours."]}}